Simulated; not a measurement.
{"formula": "SiP2O7", "space_group": "P6_3/m", "property": "orbital make-up of the electronic states", "method": {"name": "r²SCAN, with Löwdin's projections of the states", "program": "our DFT code", "known_error": "In our tests on 61 crystals, our DFT code and VASP agreed within 0.05 eV on a centre and 1 point on a share nine times in ten, but another choice of orbitals often changes a share by 10 to 60% of itself, and typically moves a centre by 0.1 eV, or by 0.3 for an early metal's d and 0.7 for a metal's p."}, "notes": ["Our DFT code projects the states on free atoms' orbitals, made orthogonal by Löwdin's method, and our own script averages over energy, so counts and shares are approximate.", "A shell's centre is the mean energy of the middle 80% of its filled states, over all its element's atoms, and its marks are the means around their 10% and 90% points. Its count includes its share of the bonds, so a formally empty shell has one too.", "What a shell has below the lowest energy that is counted, as in the 2s bands of N, O and F, is left out, so its count can be short.", "Energies are from the valence-band top, and states are counted down to −12 eV. A shell may have gaps between its marks, so its centre is a mean and needn't be a level. Weight in a distant band can pull a mark far out, and the centre too.", "The shares of the highest filled and the lowest empty state are means over any states that are degenerate with them. Those within 0.3 eV can differ, since a flatter band nearby can outweigh that state.", "The remaining notes are on the crystal's structure and ground state.", "A real form can lie above another if it is made at high pressure or temperature. DFT can also misrank two forms, as r²SCAN puts rutile above anatase, and hcp Co above bcc.", "The gap in r²SCAN is typically 20 to 30% too narrow, by our tests."], "caution": "Some of these results are doubtful; see the notes after them.", "structure": {"cell": {"a": 4.72, "c": 12.032}, "sites": [["Si", "2b", 0, 0, 0], ["P", "4f", "1/3", "2/3", 0.12], ["O", "2c", "1/3", "2/3", 0.25], ["O", "12i", 0.064, 0.3298, 0.086]], "relaxed_in": "r²SCAN", "starting_structure": "a calculated one from the Open Quantum Materials Database"}, "values": {"filled_shells": {"Si 3p": {"electrons_per_atom": 1.0, "centre_eV": -6.97, "lower_mark_eV": -8.9, "upper_mark_eV": -4.0}, "P 3p": {"electrons_per_atom": 1.1, "centre_eV": -5.99, "lower_mark_eV": -9.9, "upper_mark_eV": -2.2}, "O 2p": {"electrons_per_atom": 5.1, "centre_eV": -3.17, "lower_mark_eV": -8.0, "upper_mark_eV": -0.6}}, "shares_within_0.3_eV_of_the_valence_band_top_percent": {"O 2p": 98, "the rest": 2}, "shares_within_0.3_eV_of_the_conduction_band_bottom_percent": {"O 2p": 5, "P 3p": 4, "Si 3p": 2, "the rest": 89}, "shares_of_the_highest_filled_state_percent": {"O 2p": 99, "the rest": 1}, "shares_of_the_lowest_empty_state_percent": {"O 2p": 4, "P 3p": 3, "the rest": 93}}, "ground_state": {"method": "r²SCAN", "program": "our DFT code", "energy_above_hull_meV_per_atom": 6, "magnetic_order": "none"}, "notes_on_the_results": {"notes": ["The rest of the states lies in shells that aren't named, such as most elements' outer s, or in no orbital, as between the atoms. At the conduction-band bottom it is so large that the named shells are a poor description.", "The remaining notes are on the crystal's structure and ground state.", "The crystal lies 6 meV per atom above another structure of this formula, a measured one (COD 8103663) in space group P2_1/c."]}, "run_times": {"this_property": ["Our DFT code, r²SCAN single point with density of states (20 atoms, 108 k-points, 980-point k-mesh for the density of states): 15 s on 16 vCPUs (AMD EPYC)."]}}